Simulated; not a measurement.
{"material": "amorphous Hf₆₂Si₃₈ oxynitride with 11% N", "nominal_atomic_percent": {"Hf": 21.41, "N": 7.2, "O": 58.27, "Si": 13.12}, "how_its_cells_were_made": "The learned potential PET-MAD-S 1.6 cooled 6 melts of about 101 atoms (starting temperature 4200 to 4500 K) at 92 to 99 K/ps, with its pressure corrected to DFT's, to 45% of their starting temperature, and then to 300 K in a few ps. VASP, in r²SCAN+rVV10 without spin, then relaxed each glass's atoms and volume at 0 K. Springs kept the hot anions from pairing. So fast a quench leaves more disorder than a real glass has, and the composition may really crystallise or unmix.", "cell": "Number 6 of 6. One cell's values scatter about the glass's.", "atoms_in_the_cell": {"Hf": 22, "N": 8, "O": 60, "Si": 14}, "structure": {"method": "A learned potential's quench, last relaxed in r²SCAN+rVV10 by our DFT code.", "cubic_cell_side_angstrom": 11.025, "positions_angstrom": {"Hf": [[0.29, 10.63, 2.68], [4.53, 10.53, 7.05], [1.43, 10.91, 7.51], [6.52, 6.15, 2.78], [4.04, 6.18, 5.2], [9.38, 5.76, 5.68], [9.93, 8.16, 7.93], [9.0, 2.91, 7.79], [8.02, 3.42, 0.59], [8.78, 5.73, 9.57], [0.69, 4.36, 7.51], [4.07, 7.71, 0.27], [3.68, 10.83, 2.41], [0.79, 7.38, 0.25], [10.72, 1.77, 10.34], [10.38, 4.91, 2.0], [3.12, 5.01, 2.41], [2.1, 10.06, 10.48], [2.83, 8.09, 8.01], [3.89, 2.87, 6.93], [6.08, 7.25, 8.61], [5.02, 4.52, 10.2]], "N": [[2.37, 5.69, 4.18], [2.11, 10.2, 3.63], [9.44, 5.04, 7.64], [2.74, 9.66, 6.37], [6.01, 3.0, 0.12], [7.51, 4.99, 4.84], [2.29, 8.1, 10.05], [8.15, 1.14, 6.77]], "O": [[0.8, 0.24, 9.48], [9.97, 2.98, 0.75], [0.64, 5.27, 0.34], [3.24, 10.2, 8.8], [10.44, 7.09, 9.69], [5.0, 1.2, 2.03], [7.56, 1.12, 1.18], [2.58, 6.89, 1.39], [0.43, 5.89, 6.21], [1.69, 4.95, 9.1], [0.78, 9.38, 0.89], [4.43, 3.57, 8.64], [9.26, 9.95, 7.97], [6.21, 6.09, 6.95], [5.39, 1.42, 6.31], [10.66, 5.89, 3.91], [8.46, 3.66, 9.65], [4.91, 4.29, 5.76], [1.12, 7.97, 4.92], [0.82, 8.87, 7.86], [3.59, 9.78, 0.75], [7.95, 10.19, 10.53], [8.07, 7.51, 8.75], [5.45, 6.47, 1.12], [1.41, 2.74, 10.64], [10.29, 7.18, 1.62], [4.37, 6.58, 9.6], [6.98, 4.13, 2.41], [5.5, 9.92, 5.4], [1.1, 3.88, 2.34], [10.05, 0.31, 0.84], [5.76, 8.72, 10.22], [6.71, 5.55, 9.68], [4.77, 5.36, 3.4], [4.85, 8.55, 7.66], [10.32, 9.08, 3.39], [10.2, 3.07, 5.88], [7.19, 2.31, 4.45], [8.21, 7.18, 3.03], [6.67, 10.59, 8.41], [9.27, 3.68, 3.19], [8.44, 9.45, 1.8], [3.35, 3.07, 2.93], [5.92, 7.37, 4.4], [5.56, 0.33, 10.65], [1.79, 1.13, 1.98], [3.08, 1.08, 7.26], [0.24, 0.74, 6.27], [10.89, 2.78, 8.52], [7.01, 3.38, 6.88], [3.22, 4.52, 0.25], [2.17, 3.62, 6.56], [3.05, 6.52, 6.87], [8.74, 5.3, 0.66], [10.3, 0.93, 3.83], [1.31, 2.28, 4.4], [9.26, 7.57, 6.16], [8.93, 1.21, 9.19], [3.67, 8.16, 4.53], [5.11, 9.48, 2.85]], "Si": [[9.32, 8.22, 2.49], [8.54, 10.79, 0.9], [8.26, 0.15, 8.1], [7.78, 3.67, 3.77], [0.98, 6.38, 4.73], [6.42, 10.17, 10.01], [1.84, 2.52, 2.9], [6.91, 1.89, 6.0], [10.92, 1.79, 5.07], [1.74, 4.3, 10.58], [5.92, 1.46, 0.75], [2.3, 9.08, 4.85], [5.21, 8.81, 4.3], [6.44, 4.74, 6.14]]}}, "density": {"method": "The volume that VASP's r²SCAN+rVV10 gave after the learned potential's quench.", "known_error": "It was 4% from the measured density (root mean square) in 45 oxide glasses and dense films.", "g_per_cm3": 6.68}, "thermal_conductivity": {"method": "Calculated by the harmonic theory of Allen and Feldman, in r²SCAN+rVV10 without spin, by our plane-wave PAW DFT code. That relaxed the cell's atoms again at its volume, to 0.003 eV/Å, and found its force constants by perturbation theory, at 500 eV and Γ. They were interpolated to 4×4×4 wavevectors, with the long-ranged forces of the Born charges. A mode's diffusivity sums its couplings to the others by the heat flux, and we gave that sum's delta function a Gaussian's standard deviation of 1.2 meV, which is four spacings of the lower half of the modes. The modes have Bose–Einstein statistics, and the structure is frozen at every temperature. Anharmonicity, the long free paths of sound waves, any electrons' heat and a film's interfaces are left out.", "known_error": "It usually reads low, and it failed its check on films. For about 55 bulk oxide glasses at room temperature, it gave a median 0.8 of the measured value, and 0.65 to 1.1 for eight in ten. About a quarter of those were measured as diffusivities, which we multiplied by our own heat capacities. For 19 oxide and nitride films the median was 0.8 too, but that range was 0.5 to 1.6, and it predicted the changes between one laboratory's films no better than assuming none. In–Zn and In–Ga–Zn oxides read 0.45 to 0.75, and no oxide of Hf or Zr could be checked. Other temperatures are nearly unchecked, and the cold values can be much lower still, as Si₃N₄'s was at 100 K.", "at_300_k_w_per_m_k": 0.649, "along_x_y_and_z_at_300_k_w_per_m_k": [0.647, 0.671, 0.63], "by_temperature_w_per_m_k": {"100 K": 0.332, "150 K": 0.447, "200 K": 0.534, "250 K": 0.6, "300 K": 0.649, "400 K": 0.716, "500 K": 0.757, "600 K": 0.782}}, "dielectric_response": {"method": "Perturbation theory in r²SCAN+rVV10 by our DFT code, on a shifted 2×2×2 mesh, with the ions' part from the harmonic modes at Γ. One soft mode can dominate that part in a cell.", "known_error": "These weren't themselves checked against measurements. In 356 oxide cells both constants were a median 2% above those of a method in VASP, whose static constant erred by about 25% against measured oxides. That one was 1.6 to 1.8 times too high for five of nine films with much La or Zr, and only 0.4 to 0.6 of the four highest measured constants, those of Nb₂O₅, SrTa₂O₆, LaLuO₃ and a bismuth borate.", "electronic_dielectric_constant": 3.68, "static_dielectric_constant": 12.7, "mean_born_charges_e": {"Hf": 4.7, "N": -2.64, "O": -2.19, "Si": 3.49}}, "run_times": ["r²SCAN+rVV10 relaxation, perturbation theory with a field and Allen–Feldman sums in our DFT code (104 atoms): 956 s on 16 vCPUs (AMD EPYC)."]}